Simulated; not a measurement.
{"formula": "Y6AsP2S3", "space_group": "C2/m", "property": "Bader charges", "method": {"name": "r²SCAN, with Bader's analysis of the density", "program": "our DFT code", "known_error": "In our tests on over 100 crystals, our DFT code's and VASP's mean charges of an element differed by 0.01 e in the median, and by about 0.3 e at most, in perchlorates, where our DFT code's match a calculation with all the electrons."}, "notes": ["A Bader charge is not an oxidation state: in a salt it's usually smaller, and in an alloy it also counts how the atoms share the space.", "Our own script averages the atoms' charges, and gives any maximum of the density on a bond between two like atoms of a non-metal or metalloid to those atoms.", "Electrons between the atoms, as in an electride, count as an atom's unless the density has a maximum there."], "structure": {"cell": {"a": 17.364, "b": 3.983, "c": 7.967, "beta": 103.14}, "sites": [["Y", "4i", 0.1676, 0, 0.0915], ["Y", "4i", 0.169, 0, 0.5784], ["Y", "4i", 0.4975, 0, 0.7473], ["As", "2a", 0, 0, 0], ["P", "4i", 0.3331, 0, 0.6662], ["S", "2c", 0, 0, 0.5], ["S", "4i", 0.334, 0, 0.1665]], "relaxed_in": "r²SCAN", "starting_structure": "a calculated one from the Alexandria database"}, "values": {"mean_charges_e": {"Y": 1.8, "As": -1.92, "P": -2.04, "S": -1.6}, "mean_basin_volumes_Å3": {"Y": 15.2, "As": 31.6, "P": 30.1, "S": 28.3}}, "ground_state": {"method": "r²SCAN", "program": "our DFT code", "energy_above_hull_meV_per_atom": 4, "magnetic_order": "none"}, "run_times": {"this_property": ["Our DFT code, r²SCAN single point with Bader charges (12 atoms, 405 k-points): 19 s on 16 vCPUs (Intel Xeon)."]}}